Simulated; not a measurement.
{"formula": "C8H8N2S2", "space_group": "P2_1/c", "property": "orbital make-up of the electronic states", "method": {"name": "r²SCAN+rVV10, with Löwdin's projections of the states", "program": "our DFT code", "known_error": "In our tests on 61 crystals, our DFT code and VASP agreed within 0.05 eV on a centre and 1 point on a share nine times in ten, but another choice of orbitals often changes a share by 10 to 60% of itself, and typically moves a centre by 0.1 eV, or by 0.3 for an early metal's d and 0.7 for a metal's p."}, "notes": ["Our DFT code projects the states on free atoms' orbitals, made orthogonal by Löwdin's method, and our own script averages over energy, so counts and shares are approximate.", "A shell's centre is the mean energy of the middle 80% of its filled states, over all its element's atoms, and its marks are the means around their 10% and 90% points. Its count includes its share of the bonds, so a formally empty shell has one too.", "Energies are from the valence-band top, and states are counted down to −12 eV. A shell may have gaps between its marks, so its centre is a mean and needn't be a level. Weight in a distant band can pull a mark far out, and the centre too.", "The shares of the highest filled and the lowest empty state are means over any states that are degenerate with them. Those within 0.3 eV can differ, since a flatter band nearby can outweigh that state.", "The rest of the states lies in shells that aren't named, such as most elements' outer s, or in no orbital, as between the atoms.", "The remaining notes are on the crystal's structure and ground state.", "In a crystal of molecules, the gap in r²SCAN+rVV10 was typically 35 to 45% narrower than by G₀W₀ in our tests."], "caution": "Some of these results are doubtful; see the notes after them.", "values": {"filled_shells": {"C 2p": {"electrons_per_atom": 2.7, "centre_eV": -5.37, "lower_mark_eV": -10.2, "upper_mark_eV": -1.6}, "H 1s": {"electrons_per_atom": 0.6, "centre_eV": -7.02, "lower_mark_eV": -10.4, "upper_mark_eV": -3.7}, "N 2p": {"electrons_per_atom": 4.0, "centre_eV": -6.32, "lower_mark_eV": -9.9, "upper_mark_eV": -1.1}, "S 3p": {"electrons_per_atom": 4.4, "centre_eV": -1.39, "lower_mark_eV": -4.9, "upper_mark_eV": -0.2}}, "shares_within_0.3_eV_of_the_valence_band_top_percent": {"S 3p": 85, "C 2p": 6, "N 2p": 6, "H 1s": 1, "the rest": 2}, "shares_within_0.3_eV_of_the_conduction_band_bottom_percent": {"C 2p": 68, "S 3p": 14, "N 2p": 12, "H 1s": 1, "the rest": 6}, "shares_of_the_highest_filled_state_percent": {"S 3p": 84, "C 2p": 7, "N 2p": 6, "H 1s": 1, "the rest": 2}, "shares_of_the_lowest_empty_state_percent": {"C 2p": 69, "S 3p": 15, "N 2p": 11, "the rest": 5}}, "structure": {"cell": {"a": 4.089, "b": 13.929, "c": 14.937, "beta": 96.92}, "sites": [["C", "4e", 0.0078, 0.1068, 0.2542], ["C", "4e", 0.0549, 0.1956, 0.7588], ["C", "4e", 0.0832, 0.7435, 0.6736], ["C", "4e", 0.1088, 0.6565, 0.1754], ["C", "4e", 0.1468, 0.1541, 0.1859], ["C", "4e", 0.1712, 0.2458, 0.6886], ["C", "4e", 0.2518, 0.6026, 0.1041], ["C", "4e", 0.2692, 0.0968, 0.1136], ["H", "4e", -0.0002, 0.5294, 0.2483], ["H", "4e", 0.0735, 0.1182, 0.7617], ["H", "4e", 0.1768, 0.7037, 0.6198], ["H", "4e", 0.1687, 0.2045, 0.0212], ["H", "4e", 0.2878, 0.2073, 0.6379], ["H", "4e", 0.3603, 0.1015, 0.9835], ["H", "4e", 0.4309, 0.5001, 0.1947], ["H", "4e", 0.4829, 0.0242, 0.5824], ["N", "4e", 0.2723, 0.1388, 0.0343], ["N", "4e", 0.3848, 0.5181, 0.1282], ["S", "4e", 0.2347, 0.6456, 0.9987], ["S", "4e", 0.4013, 0.5165, 0.6337]], "relaxed_in": "r²SCAN+rVV10", "starting_structure": "a measured one from the Crystallography Open Database"}, "ground_state": {"method": "r²SCAN+rVV10", "program": "our DFT code", "energy_above_hull_meV_per_atom": 162, "magnetic_order": "none"}, "notes_on_the_results": {"notes": ["What a shell has below the lowest energy that is counted, as in the 2s bands of N, O and F, is left out, so its count can be short. That limit may run through a band here, so the marks and centres of C 2p and H 1s may depend on it.", "The remaining notes are on the crystal's structure and ground state.", "Its volume ends 6% smaller than in the measured structure from which it began. The calculation leaves out thermal and zero-point expansion."]}, "run_times": {"this_property": ["Our DFT code, r²SCAN+rVV10 single point with density of states (80 atoms, 54 k-points, 224-point k-mesh for the density of states): 5.5 min on 16 vCPUs (Intel Xeon)."]}}